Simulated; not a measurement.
{"formula": "Tl(HF)2(AsF6)F2", "space_group": "P2_1/c", "property": "effective masses", "method": {"name": "r²SCAN+rVV10 without spin–orbit coupling or phonons, as the bare bands' conductivity masses, averaged over each edge's carriers at 300 K", "program": "The DFT code and BoltzTraP2 26.3.1", "known_error": "In our tests against HSE06 with spin–orbit coupling, r²SCAN's mean masses were 8% off for the electrons of 12 semiconductors and 13% off for the holes of nine, which were mostly too light."}, "notes": ["The layers lie in the ab plane.", "A carrier's mass is the harmonic mean over directions.", "The distance to the next band is the least at one k-point, among the states within 0.1 eV of the edge.", "Spin–orbit coupling on its heavy atoms can change the masses markedly.", "Spin–orbit coupling splits a degenerate valence top, and can make the holes' density-of-states mass lighter.", "Values are capped at 50 mₑ. A heavier mass is only rough, and the interpolation's noise can make it far too light.", "The remaining notes are on the crystal's structure and ground state.", "The gap of a halide in r²SCAN+rVV10 is typically 25 to 35% too narrow, by our tests."], "values": {"electron_mass_mₑ": 0.74, "electron_masses_by_direction_mₑ": {"along a": 0.51, "along b": 0.53, "normal to the ab plane": 5.4}, "electron_mass_within_layers_mₑ": 0.52, "electron_density_of_states_mass_mₑ": 0.96, "effective_density_of_conduction_states_at_300_K_per_cm3": 2.4e+19, "conduction_bottom_at": "Γ", "distance_to_the_next_conduction_band_eV": 0.0, "hole_mass_mₑ": 1.8, "hole_masses_by_direction_mₑ": {"along a": 1.1, "along b": 1.2, "normal to the ab plane": "over 50"}, "hole_mass_within_layers_mₑ": 1.2, "hole_density_of_states_mass_mₑ": 2.7, "effective_density_of_valence_states_at_300_K_per_cm3": 1.1e+20, "valence_top_at": "Γ", "distance_to_the_next_valence_band_eV": 0.0}, "structure": {"cell": {"a": 5.613, "b": 5.45, "c": 21.682, "beta": 94.58}, "sites": [["Tl", "4e", 0.2429, 0.1313, 0.224], ["As", "4e", 0.4949, 0.7207, 0.1], ["H", "4e", -0.0071, 0.2207, 0.1012], ["H", "4e", 0.0945, 0.7822, 0.4891], ["F", "4e", 0.0342, 0.6569, 0.3573], ["F", "4e", 0.0298, 0.1853, 0.5427], ["F", "4e", 0.0695, 0.036, 0.7463], ["F", "4e", 0.2581, 0.699, 0.5463], ["F", "4e", 0.2906, 0.5817, 0.1449], ["F", "4e", 0.2775, 0.1661, 0.3413], ["F", "4e", 0.3098, 0.1231, 0.9419], ["F", "4e", 0.4358, 0.4948, 0.6389], ["F", "4e", 0.4231, 0.6908, 0.7615], ["F", "4e", 0.4521, 0.5511, 0.9355]], "relaxed_in": "r²SCAN+rVV10", "starting_structure": "a measured one from the Crystallography Open Database"}, "ground_state": {"method": "r²SCAN+rVV10", "program": "dft", "energy_above_hull_meV_per_atom": 0, "magnetic_order": "none"}, "notes_on_the_results": {"notes": ["Holes, whose edge lies at Γ: 1.12 mₑ along a, 1.24 along b and 61000 normal to the ab plane, with a harmonic mean of 1.76. Within the layers the mass runs from 1.12 mₑ along a to 1.24 along b, with a harmonic mean of 1.18. Their density-of-states mass, with all bands and valleys, is 2.75 mₑ. Two bands meet at the edge, to within 5 meV.", "The remaining notes are on the crystal's structure and ground state.", "Its volume ends 6% smaller than in the measured structure from which it began. The calculation leaves out thermal and zero-point expansion."]}, "run_times": {"this_property": ["r²SCAN+rVV10 single point with band energies, 6 runs (56 atoms, 18 k-points): from 10 s (bands at 1 k-point) to 2.1 min (bands at 320 k-points) on 16 vCPUs (AMD EPYC), summing to 6.0 min.", "BoltzTraP2, band interpolation and Boltzmann transport (56 atoms, 12 bands, 229 irreducible k-points): 5 s on 4 vCPUs (AMD EPYC).", "Together these used 96 vCPU-minutes."]}}